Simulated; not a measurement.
{"formula": "LiMoO2(PO4)", "space_group": "Pbcn", "property": "band gap", "method": {"name": "HSE06, without phonons or spin–orbit coupling, but for the values that name the coupling", "program": "dft"}, "values": {"band_gap_eV": 4.04, "gap_type": "direct", "valence_top_at": "Γ", "conduction_bottom_at": "Γ", "least_direct_gap_eV": 4.04, "band_gap_with_spin_orbit_eV": 4.04}, "structure": {"cell": {"a": 12.244, "b": 8.873, "c": 8.836}, "sites": [["Li", "8d", 0.1697, 0.1182, 0.1682], ["Mo", "8d", 0.1215, 0.2489, 0.5302], ["P", "8d", 0.1429, 0.3679, 0.9046], ["O", "8d", 0.0238, 0.3103, 0.9166], ["O", "8d", 0.1007, 0.1956, 0.3475], ["O", "8d", 0.1201, 0.0795, 0.622], ["O", "8d", 0.1507, 0.4737, 0.4645], ["O", "8d", 0.18, 0.357, 0.7405], ["O", "8d", 0.2111, 0.2587, 0.0052]], "relaxed_in": "r²SCAN", "starting_structure": "a measured one from the Crystallography Open Database"}, "ground_state": {"method": "r²SCAN", "program": "dft", "energy_above_hull_meV_per_atom": 0, "band_gap_eV": 2.83, "magnetic_order": "none"}, "notes_on_the_results": {"notes": ["Spin–orbit coupling doesn't change the gap in r²SCAN on this structure, and so is taken not to change HSE06's."], "on_the_method": {"known_error": "In our tests on 35 oxides of early transition metals to which it gave over 4 eV, HSE06's gap was always wider than the measured one, mostly an edge of absorption, by 1.0 eV on average."}}, "run_times": {"this_property": ["HSE06 single point with band energies (72 atoms, 8 k-points, bands at 4 k-points): 1.7 min on 32 vCPUs (Intel Xeon).", "r²SCAN+SOC single point with band energies (72 atoms, 18 k-points, with a search for the band edges over many further k-points): 1.8 min on 16 vCPUs (Intel Xeon).", "Together these used 83 vCPU-minutes.", "Of these, the runs added for a study of the band edges with spin–orbit coupling (methods run: r²SCAN+SOC) used 28 vCPU-minutes.", "A calculation may also rest on runs that weren't added for it."]}}